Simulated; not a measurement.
{"formula": "Nd2Si2O7", "space_group": "P2_1/c", "property": "electric field gradients and quadrupole couplings", "method": {"name": "r²SCAN", "program": "our DFT code", "known_error": "In our tests on 74 crystals, 83 quadrupole couplings of various elements lay typically 10% from the measured ones, and within 25% four times in five, though small ones can be far off."}, "notes": ["The gradients are for atoms at rest. Vzz is the tensor's principal value of largest size. A coupling is the size of eQVzz/h, for the isotope's tabulated quadrupole moment Q (Stone, IAEA, INDC(NDS)-0833, 2021). A site's number counts its element's sites in the structure's order.", "Any hyperfine field from the 4f moments of Nd is left out.", "The remaining notes are on the crystal's structure and ground state.", "The measured crystal that matches it was made under high pressure, and may be only metastable at normal pressure.", "Nd is calculated as trivalent, with its 4f electrons held in the core, so their moment and levels are left out. Its PAW file is pslibrary's, regenerated with an added f projector that was set by agreement with VASP.", "The gap in r²SCAN is usually too narrow, but the 4f levels that are left out, above all Pr's and Tb's, can really lie inside a wide gap, and make the real one narrower still."], "caution": "Some of these results are doubtful; see the notes after them.", "values": {"sites": {"Nd1": {"Vzz_1e21_V_per_m2": null}, "Nd2": {"Vzz_1e21_V_per_m2": null}, "Si1": {"Vzz_1e21_V_per_m2": -2.58, "asymmetry": 0.94}, "Si2": {"Vzz_1e21_V_per_m2": -1.99, "asymmetry": 0.99}, "O1": {"Vzz_1e21_V_per_m2": 3.4, "asymmetry": 0.48, "Vzz_axis": "towards a neighbouring Si", "isotope": "17O", "quadrupole_coupling_size_MHz": 2.1, "highest_NQR_line_MHz": 0.606}, "O2": {"Vzz_1e21_V_per_m2": 4.93, "asymmetry": 0.84, "Vzz_axis": "towards a neighbouring Si", "isotope": "17O", "quadrupole_coupling_size_MHz": 3.05, "highest_NQR_line_MHz": 0.829}, "O3": {"Vzz_1e21_V_per_m2": 3.58, "asymmetry": 0.28, "Vzz_axis": "towards a neighbouring Si", "isotope": "17O", "quadrupole_coupling_size_MHz": 2.21, "highest_NQR_line_MHz": 0.654}, "O4": {"Vzz_1e21_V_per_m2": 4.27, "asymmetry": 0.92, "Vzz_axis": "towards a neighbouring Si", "isotope": "17O", "quadrupole_coupling_size_MHz": 2.64, "highest_NQR_line_MHz": 0.708}, "O5": {"Vzz_1e21_V_per_m2": 3.75, "asymmetry": 0.29, "Vzz_axis": "towards a neighbouring Si", "isotope": "17O", "quadrupole_coupling_size_MHz": 2.32, "highest_NQR_line_MHz": 0.685}, "O6": {"Vzz_1e21_V_per_m2": 4.21, "asymmetry": 0.55, "Vzz_axis": "towards a neighbouring Si", "isotope": "17O", "quadrupole_coupling_size_MHz": 2.6, "highest_NQR_line_MHz": 0.742}, "O7": {"Vzz_1e21_V_per_m2": 6.8, "asymmetry": 0.85, "Vzz_axis": "at 26° to its shortest bond (to Si)", "isotope": "17O", "quadrupole_coupling_size_MHz": 4.21, "highest_NQR_line_MHz": 1.14}}}, "structure": {"cell": {"a": 6.681, "b": 6.738, "c": 12.8, "beta": 108.46}, "sites": [["Nd", "4e", 0.0306, 0.1061, 0.3606], ["Nd", "4e", 0.3613, 0.1854, 0.1576], ["Si", "4e", 0.2055, 0.5745, 0.393], ["Si", "4e", 0.3948, 0.6743, 0.0852], ["O", "4e", 0.0022, 0.7178, 0.3358], ["O", "4e", 0.1619, 0.1071, 0.9634], ["O", "4e", 0.2231, 0.007, 0.5494], ["O", "4e", 0.2892, 0.504, 0.2928], ["O", "4e", 0.3034, 0.6738, 0.657], ["O", "4e", 0.3811, 0.0828, 0.3438], ["O", "4e", 0.4011, 0.7139, 0.4711]], "relaxed_in": "r²SCAN", "starting_structure": "a measured one from the Crystallography Open Database"}, "ground_state": {"method": "r²SCAN", "program": "our DFT code", "energy_above_hull_meV_per_atom": 0, "magnetic_order_without_4f_moments": "none"}, "notes_on_the_results": {"notes": ["In 10²¹ V/m², Vzz comes out as −14.3 (asymmetry 0.84) at Nd1 and −13.1 (asymmetry 0.68) at Nd2. That isn't given as a value, since the 4f electrons are frozen as a round shell, which leaves out their own gradient.", "By Löwdin's projections, O2's p orbital along the axis of Vzz holds 1.63 electrons, and the two across it 1.74 each on average; O4's p orbital along the axis of Vzz holds 1.64 electrons, and the two across it 1.74 each on average; O7's p orbital along the axis of Vzz holds 1.60 electrons, and the two across it 1.78 each on average. These counts move charge from anions to cations, so they compare only between sites with like neighbours, and to about 0.03 electron. In our tests an imbalance of under 0.2 electron followed the gradient poorly.", "Where the asymmetry is near 1, Vzz's sign and axis say little."]}, "run_times": {"this_property": ["Our DFT code, r²SCAN single point with electric field gradients (44 atoms, 72 k-points): 16 s on 16 vCPUs (AMD EPYC).", "Our DFT code, r²SCAN single point (44 atoms, 72 k-points): 32 s on 16 vCPUs (AMD EPYC).", "Together these used 13 vCPU-minutes."]}}